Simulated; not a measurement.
{"formula": "V2MoCr2", "space_group": "R-3m", "property": "orbital make-up of the electronic states", "method": {"name": "r²SCAN, with Löwdin's projections of the states", "program": "our DFT code", "known_error": "In our tests on 61 crystals, our DFT code and VASP agreed within 0.05 eV on a centre and 1 point on a share nine times in ten, but another choice of orbitals often changes a share by 10 to 60% of itself, and typically moves a centre by 0.1 eV, or by 0.3 for an early metal's d and 0.7 for a metal's p."}, "notes": ["Our DFT code projects the states on free atoms' orbitals, made orthogonal by Löwdin's method, and our own script averages over energy, so counts and shares are approximate.", "A shell's centre is the mean energy of the middle 80% of its filled states, over all its element's atoms, and its marks are the means around their 10% and 90% points. Its count includes its share of the bonds, so a formally empty shell has one too.", "Energies are from the Fermi level, and states are counted down to −17 eV. A shell may have gaps between its marks, so its centre is a mean and needn't be a level. Weight in a distant band can pull a mark far out, and the centre too.", "Densities of states are of both spins, and are converged to about 5%, except beside narrow peaks and in dips. Those at the Fermi level are averaged over about 0.1 eV, so beside a steep edge they take in its tail.", "The rest of the states lies in shells that aren't named, such as most elements' outer s, or in no orbital, as between the atoms. Most metals' empty p shells aren't projected on, so their neighbours' counts and shares take in part of that weight.", "The remaining notes are on the crystal's structure and ground state.", "r²SCAN puts the magnetic metals Cr, Fe and Co too low in energy beside many of their compounds, so one that has been made can seem unstable, most of all where that element is among its competing phases."], "caution": "The crystal's structure or ground state is in some doubt; see the notes after the results.", "structure": {"cell": {"a": 4.197, "c": 12.72}, "sites": [["V", "6c", 0, 0, 0.2027], ["Mo", "3a", 0, 0, 0], ["Cr", "6c", 0, 0, 0.4031]], "relaxed_in": "r²SCAN", "starting_structure": "a calculated one from the Alexandria database"}, "values": {"filled_shells": {"V 3d": {"electrons_per_atom": 3.9, "centre_eV": -1.63, "lower_mark_eV": -3.5, "upper_mark_eV": -0.4}, "Mo 4d": {"electrons_per_atom": 5.3, "centre_eV": -2.57, "lower_mark_eV": -4.0, "upper_mark_eV": -0.9}, "Cr 3d": {"electrons_per_atom": 5.2, "centre_eV": -1.77, "lower_mark_eV": -3.5, "upper_mark_eV": -0.5}}, "states_at_the_fermi_level_per_eV_per_atom": 0.57, "mean_states_per_eV_per_atom_in_ranges_from_the_fermi_level": {"−1.5 to 0 eV": 1.44, "−0.3 to 0 eV": 0.85, "0 to 0.3 eV": 0.52, "0 to 1.5 eV": 0.73}, "shares_at_the_fermi_level_percent": {"V 3d": 43, "Cr 3d": 29, "Mo 4d": 10, "the rest": 19}, "states_at_the_fermi_level_per_eV_per_atom_of_its_element": {"V 3d": 0.61, "Mo 4d": 0.27, "Cr 3d": 0.41}}, "ground_state": {"method": "r²SCAN", "program": "our DFT code", "energy_above_hull_meV_per_atom": 103, "magnetic_order": "antiferromagnetic", "kind_of_order_is_decided_in_this_method": false}, "notes_on_the_results": {"notes": ["Within 1.5 eV of the Fermi level the density of states, per eV and atom and averaged over about 0.1 eV, is highest (1.89) at −0.85 eV. It stays above half of that from −2.48 to −0.18 eV, which reaches beyond those 1.5 eV. Within 1.5 eV of the Fermi level it is lowest (0.46) at +0.85 eV.", "The remaining notes are on the crystal's structure and ground state.", "The magnetic order is undecided, since the lowest states are too close to rank with confidence. DFT often gives a metal weak moments that the real one lacks, so this one's may not be real."]}, "run_times": {"this_property": ["Our DFT code, r²SCAN single point with density of states (10 atoms, 10×10×10 k-mesh, 18×18×18 k-mesh for the density of states, spin-polarised): 52 s on 16 vCPUs (AMD EPYC)."]}}